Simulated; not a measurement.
{"formula": "SrCaFe2O5", "space_group": "Pna2_1", "property": "relaxed structure and formation energy", "method": {"name": "r²SCAN+U (U = 2.5 eV on Fe)", "program": "dft", "known_error": "On oxides and halides with a U in our tests, it missed measured formation enthalpies by 0.03 eV per atom and volumes by 1% on average. Its competing phases and elements may have used any of our builds. Put on one zero, their energies agreed within 0.13 meV per atom in nine of ten, but about one magnetic run in fifty ended in another state."}, "notes": ["A learned potential took the relaxation's first steps, and DFT finished it. No distortion of lower symmetry was looked for, except any that an order of spins or orbitals brings, so the crystal may be unstable against one.", "The hull is built from a list of measured and predicted phases of these elements, in the same method. Most of those were relaxed by a learned potential and then loosely by DFT, which in a few left the potential's cell as it was.", "The energies of the metals with a U, and of O₂, F₂ and Cl₂, each have a shift that is fitted to measured formation enthalpies.", "A label such as Fe1 counts that element's sites, in the structure's order.", "The formation energy is relative to fcc Sr (ferromagnetic in r²SCAN, unlike the real metal; the moments lower that metal by about 8 meV per Sr atom), fcc Ca, Fe's fitted energy and O₂'s fitted energy.", "Our list of phases has no other structure of this formula, so none was compared.", "In our tests on oxides, the gap in r²SCAN with a U missed measured ones by 0.5 eV on average, and was about as often too wide as too narrow.", "r²SCAN+U can choose the wrong magnetic order, or give one to a crystal that really has none."], "values": {"formation_energy_eV_per_atom": -2.435, "energy_above_hull_meV_per_atom": 0, "band_gap_eV": 2.26, "gap_is_direct": false, "least_direct_gap_eV": 2.32, "density_g_per_cm3": 4.53, "volume_Å3_per_atom": 13.01, "magnetic_order": "antiferromagnetic", "kind_of_order_is_decided_in_this_method": true, "net_moment_μB_per_formula_unit": 0.0, "dimensions_of_bonding": 3, "is_polar": true, "nearest_neighbours_Å": {"Fe–O": 1.84, "Ca–O": 2.32, "Sr–O": 2.49}, "neighbours": {"Sr": "8 O at 2.49 to 2.85 Å [1 more O at 3.21 Å]", "Ca": "7 O at 2.32 to 2.57 Å [1 more O at 3.06 Å]", "Fe1": "6 O at 1.97 to 2.22 Å [FeO₆ octahedron, uneven bonds, angles 84 to 97°]", "Fe2": "4 O (1 at 1.84, 1 at 1.87 and 2 at 1.91 Å) [FeO₄ tetrahedron, angles 104 to 127°]", "O1": "2 Fe at 1.87 and 2.22 Å (151° apart) and 3 Sr (1 at 2.51, 1 at 2.71 and 1 at 2.85 Å)", "O2": "2 Fe at 1.84 and 2.09 Å (137° apart) and 2 Ca at 2.33 and 2.55 Å", "O3": "2 Fe at 1.91 Å (127° apart), 1 Ca at 2.32 Å and 1 Sr at 2.49 Å", "O4 and O5": "2 Fe at 1.97 to 1.98 Å (169 to 171° apart), 2 Ca at 2.44 to 2.57 Å and 2 Sr at 2.56 to 2.72 Å"}, "shortest_distances_of_other_pairs_Å": {"Ca–Fe": 3.05, "Sr–Fe": 3.23, "Sr–Ca": 3.27, "Fe–Fe": 3.42, "Ca–Ca": 3.72, "Sr–Sr": 3.8}, "lowest_mixture_of_other_formulas": [{"formula": "Ca2Fe2O5", "space_group": "Pnma", "share_of_atoms": 0.5, "formation_energy_eV_per_atom": -2.452, "structure_is_from": "the Materials Project"}, {"formula": "Sr2Fe2O5", "space_group": "Ima2", "share_of_atoms": 0.5, "formation_energy_eV_per_atom": -2.415}], "energy_above_that_mixture_meV_per_atom": -1}, "structure": {"cell": {"a": 5.48, "b": 5.655, "c": 15.115}, "sites": [["Sr", "4a", 0.0112, 0.017, 0], ["Ca", "4a", 0.0097, 0.0272, 0.2845], ["Fe", "4a", 0.0061, 0.5004, 0.8837], ["Fe", "4a", 0.0493, 0.5694, 0.1438], ["O", "4a", 0.0018, 0.5456, 0.5297], ["O", "4a", 0.0375, 0.5755, 0.7485], ["O", "4a", 0.1079, 0.1298, 0.6491], ["O", "4a", 0.242, 0.2501, 0.3964], ["O", "4a", 0.2452, 0.7474, 0.3733]], "relaxed_in": "r²SCAN+U (U = 2.5 eV on Fe)", "before_relaxation": {"source": "a calculated one from the Open Quantum Materials Database", "space_group": "Pna2_1", "cell": {"a": 5.476, "b": 5.628, "c": 15.117}, "sites": [["Sr", "4a", 0.012, 0.017, 0], ["Ca", "4a", 0.0118, 0.0267, 0.2836], ["Fe", "4a", 0.0058, 0.5004, 0.8832], ["Fe", "4a", 0.0482, 0.5688, 0.1435], ["O", "4a", 0.0047, 0.5478, 0.5294], ["O", "4a", 0.0448, 0.5794, 0.7471], ["O", "4a", 0.1022, 0.1232, 0.6488], ["O", "4a", 0.2417, 0.2497, 0.3969], ["O", "4a", 0.2457, 0.7463, 0.3716]]}}, "notes_on_the_results": {"notes": ["Through its 8 O, Sr shares faces with 2 Sr, 1 Ca and 3 Fe, edges with 2 Fe, and corners with 4 Sr, 5 Ca and 3 Fe. Through its 7 O, Ca shares faces with 1 Sr and 2 Fe, edges with 2 Ca and 2 Fe, and corners with 5 Sr, 2 Ca and 4 Fe. Through its 6 O, Fe1 shares faces with 3 Sr and 2 Ca, edges with 1 Sr and 2 Ca, and corners with 6 Fe (Fe–O–Fe 137 to 171°). Through its 4 O, Fe2 shares an edge with 1 Sr, and corners with 3 Sr, 4 Ca and 4 Fe (Fe–O–Fe 127 to 151°).", "Occupations of the d shells' natural orbitals, out of 1 for each spin, with U = 2.5 eV on Fe: Fe1, majority 1.00 × 3, 0.99, 0.98 and minority 0.30, 0.25, 0.11, 0.10 × 2; Fe2, majority 1.00, 0.99 × 3, 0.98 and minority 0.25, 0.23, 0.21, 0.14, 0.12.", "The band gap is indirect, from the zone-boundary point k = (0, 0.5, 0) to the zone-boundary point k = (0.5, 0, 0). The least direct gap lies at the zone-boundary point k = (0, 0.5, 0). Here k is in the reciprocal axes of the conventional cell."]}, "run_times": {"relaxation_and_ground_state": ["The learned potential PET-OMat, first guess at the structure, which DFT may not use (36 atoms): 11 s on 4 vCPUs (AMD EPYC).", "r²SCAN+U single point, 4 runs (36 atoms): from 39 s to 81 s (both of those: 18 k-points, spin-polarised) on 4 vCPUs (AMD EPYC), summing to 4.2 min.", "r²SCAN+U single point, 43 runs (spin-polarised): from 21 s (36 atoms, 36 k-points, light settings) to 1.9 min (36 atoms, 100 k-points) on 16 vCPUs, summing to 28 min.", "r²SCAN+U search for the lowest filling of the orbitals (36 atoms, 9 k-points, spin-polarised, light settings): 2.8 min on 4 vCPUs (AMD EPYC).", "r²SCAN+U relaxation, 2 runs (36 atoms, spin-polarised, 5 steps): 40 s (18 k-points) and 64 s (36 k-points) on 16 vCPUs (AMD EPYC).", "r²SCAN+U single point with band energies, 3 runs (36 atoms, 100 k-points, spin-polarised): from 76 s (bands at 10 k-points) to 3.7 min (bands at 64 k-points) on 16 vCPUs (AMD EPYC), summing to 6.3 min.", "Together these used 10 vCPU-hours."]}}